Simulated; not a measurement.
{"formula": "CuMoTeO6", "space_group": "P-42_1m", "property": "Bader charges", "method": {"name": "r²SCAN+U+rVV10 (U = 3 eV on Cu and 2.7 eV on Mo), with Bader's analysis of the density", "program": "our DFT code", "known_error": "In our tests on over 100 crystals, our DFT code's and VASP's mean charges of an element differed by 0.01 e in the median, and by about 0.3 e at most, in perchlorates, where our DFT code's match a calculation with all the electrons."}, "notes": ["Sites are numbered by element in the order of the structure's list, and are given only where an element's atoms differ by 0.05 e or more.", "A Bader charge is not an oxidation state: in a salt it's usually smaller, and in an alloy it also counts how the atoms share the space.", "Our own script averages the atoms' charges, and gives any maximum of the density on a bond between two like atoms of a non-metal or metalloid to those atoms.", "The values leave out spin–orbit coupling.", "The remaining notes are on the crystal's structure and ground state.", "In our tests on ten oxides and oxychlorides of divalent Cu, the gap in r²SCAN with a U missed measured ones by 0.4 eV on average, and was from 1.0 too narrow to 0.4 too wide.", "r²SCAN+U+rVV10 can choose the wrong magnetic order, or give one to a crystal that really has none."], "caution": "The crystal's structure or ground state is in some doubt; see the notes after the results.", "structure": {"cell": {"a": 5.136, "c": 8.761}, "sites": [["Cu", "2a", 0, 0, 0], ["Mo", "2c", 0, 0.5, 0.3161], ["Te", "2c", 0, 0.5, 0.7578], ["O", "4e", 0.1907, 0.6907, 0.4313], ["O", "4e", 0.2824, 0.7824, 0.7923], ["O", "4e", 0.3033, 0.8033, 0.0959]], "relaxed_in": "r²SCAN+U+rVV10 (U = 3 eV on Cu and 2.7 eV on Mo)", "starting_structure": "a calculated one from the Open Quantum Materials Database"}, "values": {"mean_charges_e": {"Cu": 1.32, "Mo": 2.76, "Te": 2.49, "O": -1.09}, "charges_of_unlike_sites_e": {"O1": -0.92, "O2": -1.16, "O3": -1.2}, "mean_basin_volumes_Å3": {"Cu": 9.4, "Mo": 10.0, "Te": 15.1, "O": 13.5}}, "ground_state": {"method": "r²SCAN+U+rVV10", "program": "our DFT code", "energy_above_hull_meV_per_atom": 58, "magnetic_order": "ferromagnetic", "kind_of_order_is_decided_in_this_method": false}, "notes_on_the_results": {"notes": ["The remaining notes are on the crystal's structure and ground state.", "The magnetic order is undecided, since the lowest states are too close to rank with confidence."]}, "run_times": {"this_property": ["Our DFT code, r²SCAN+U+rVV10 single point with Bader charges (18 atoms, 200 k-points, spin-polarised): 37 s on 16 vCPUs (AMD EPYC)."]}}